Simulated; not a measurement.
{"formula": "Ga3Ge", "space_group": "Fm-3m", "property": "relaxed structure and formation energy", "method": {"name": "r²SCAN", "program": "dft", "known_error": "On alloys and other crystals with few anions or none in our tests, it missed measured formation enthalpies by 0.05 eV per atom and volumes by 1.5% on average. Its competing phases and elements may have used any of our builds. Put on one zero, their energies agreed within 0.13 meV per atom in nine of ten, but about one magnetic run in fifty ended in another state."}, "notes": ["A learned potential took the relaxation's first steps, and DFT finished it. No distortion of lower symmetry was looked for, except any that an order of spins or orbitals brings, so the crystal may be unstable against one.", "The hull is built from a list of measured and predicted phases of these elements, in the same method. Most of those were relaxed by a learned potential and then loosely by DFT, which in a few left the potential's cell as it was.", "The states at the Fermi level are averaged over about 0.1 eV.", "A label such as Ga1 counts that element's sites, in the structure's order.", "The formation energy is relative to α-Ga and diamond Ge."], "caution": "Some of these results are doubtful; see the notes after them.", "values": {"formation_energy_eV_per_atom": 0.27, "energy_above_hull_meV_per_atom": 270, "cohesive_energy_eV_per_atom": 2.83, "band_gap_eV": 0.0, "states_at_fermi_level_per_eV_per_atom": 0.43, "unenhanced_sommerfeld_coefficient_mJ_per_K2_per_mol_of_atoms": 1.02, "density_g_per_cm3": 6.38, "volume_Å3_per_atom": 18.35, "magnetic_order": "none", "dimensions_of_bonding": 3, "is_polar": false, "nearest_neighbours_Å": {"Ga–Ga": 2.88, "Ga–Ge": 2.88}, "neighbours": {"Ga1": "8 Ga at 2.88 Å [cube]", "Ga2": "10 Ga (4 at 2.88 and 6 at 3.32 Å) and 4 Ge at 2.88 Å", "Ge": "8 Ga at 2.88 Å [cube]"}, "lowest_mixture_of_other_formulas": [{"formula": "Ga", "share_of_atoms": 0.75}, {"formula": "Ge", "share_of_atoms": 0.25}], "energy_above_that_mixture_meV_per_atom": 270}, "structure": {"cell": {"a": 6.646}, "sites": [["Ga", "4a", 0, 0, 0], ["Ga", "8c", 0.25, 0.25, 0.25], ["Ge", "4b", 0.5, 0.5, 0.5]], "relaxed_in": "r²SCAN", "before_relaxation": {"source": "a calculated one from the Alexandria database", "space_group": "Fm-3m", "cell": {"a": 6.727}, "sites": [["Ga", "4a", 0, 0, 0], ["Ga", "8c", 0.25, 0.25, 0.25], ["Ge", "4b", 0.5, 0.5, 0.5]]}}, "notes_on_the_results": {"notes": ["In a separate calculation of its elastic constants at 0 K, a strain lowered the structure's energy, so it came out mechanically unstable. These values are for it undistorted.", "Another structure of this formula, one from the Materials Project in space group Pm-3m, lies 22 meV per atom below the crystal. That structure has a formation energy of 0.248 eV per atom and 18.3 Å³ per atom, and is listed with 4 atoms in its primitive cell. On its own mesh of k-points, that structure's gap is zero in r²SCAN.", "No moments survive from a start with parallel spins."]}, "run_times": {"relaxation_and_ground_state": ["The learned potential PET-MAD, first guess at the structure, which DFT may not use (4 atoms): 12 s on 4 vCPUs (AMD EPYC).", "r²SCAN single point, 3 runs (4 atoms): from 2 s (432 k-points, light settings) to 6 s (432 k-points, spin-polarised, light settings) on 4 vCPUs, summing to 11 s.", "r²SCAN relaxation, 3 runs (4 atoms, 4 steps): from 3 s (8×8×8 k-mesh) to 18 s (14×14×14 k-mesh) on 4 vCPUs, summing to 27 s.", "r²SCAN single point with band energies (4 atoms, 9×9×9 k-mesh, bands at 108 k-points): 6 s on 4 vCPUs (Intel Xeon 6975P-C).", "Together these used 3.7 vCPU-minutes."]}}